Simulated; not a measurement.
{"material": "HfNBr on GaS", "family": "stacked monolayers of unlike semiconductors", "design": {"first": "GaS", "second": "HfNBr"}, "what": "The band offsets of one monolayer on another. The barrier for an electron is the second sheet's conduction edge less the first's, and for a hole the first's valence edge less the second's. Where a sheet's two faces are of different elements, the one named last faces the other sheet. A polar sheet's free structure may be given either way up. No sheet's stability was tested. Structures are Cartesian, in Å.", "method": "Each free sheet is relaxed in r²SCAN+rVV10 within its structure type, after a rough relaxation in PBEsol. Its band edges against the vacuum are HSE06's, with r²SCAN's shift by spin–orbit coupling. A slightly strained common cell, relaxed in r²SCAN+rVV10, adds the dipole that joining makes. It stands for a twisted or incommensurate stack, on which the spacing and binding depend. The sheets' mixing of states and screening of each other are left out, as are excitons, and an alloy is one ordered cell. All is in VASP, without spin polarisation.", "check_against_measurements": {"summary": "No barrier for electrons was scored against a measurement in this family. Five between dichalcogenides of Mo, W or Pt were missed by 0.07 eV on average (Baranowski 2017, Li 2021, Catanzaro 2023, Zhao 2024, Zhang 2025). The one that was found for another sheet, from MoS₂ into BN, is converted from two measurements for holes that disagree (Xing 2020, Huberich 2026), and the calculation is 1.3 eV under their mean. The barrier for holes failed its check, mostly through doubtful measurements that it missed by up to 2.8 eV, as from WSe₂ into SnS₂ (Zribi 2019). It was 0.4 to 0.5 eV too small into BN from three dichalcogenides (Ulstrup 2019, Sushko 2020, Magorrian 2022), and 0.4 too large from MoSe₂ into PbI₂ (Xiao 2020). From WS₂ into GaS it is 0.97 eV, against 0.58 for stoichiometric GaS and 0.92 for a sulphur-poor film (Lu 2021). The least change below is a guess from those misses. No binding energy was checked.", "properties": {"barrier for electrons": {"bar": "unchecked", "least_change_taken_as_resolved": "0.6 eV"}}, "failed": {"barrier for holes": "an error in a change of 1.12 eV, against a bar of 0.35 and 1.07 for predicting no change, mostly through three doubtful measurements among nine"}}, "caution": "Some of these results are doubtful; see the notes after them.", "first": {"name": "GaS", "formula": "GaS", "structure_type": "like GaSe, with pairs of bonded cations", "edges_against_the_facing_vacuum_eV": {"r2SCAN": {"valence": -6.477, "conduction": -3.628}, "HSE06": {"valence": -6.811, "conduction": -3.51}, "HSE06_with_spin_orbit_shift": {"valence": -6.807, "conduction": -3.509}}, "edges_in_this_cell's_zone": ["0.34 Å⁻¹ from Γ", "M"], "gap_eV": 3.297, "least_direct_gap_eV": 3.82, "vacuum_rise_from_far_to_facing_side_eV": 0.0, "before_relaxing": {"symbols": ["S", "Ga", "Ga", "S"], "cell": [[3.4958, 0.0, 0.0], [-1.7479, 3.027452, 0.0], [0.0, 0.0, 18.517846]], "positions": [[0.0, 2.018301, 7.0], [0.0, 0.0, 8.038923], [0.0, 0.0, 10.478923], [0.0, 2.018301, 11.517846]]}, "relaxed": {"symbols": ["S", "Ga", "Ga", "S"], "cell": [[3.574396, 0.0, 0.0], [-1.787198, 3.095518, 0.0], [0.0, 0.0, 18.595889]], "positions": [[-0.0, 2.063679, 7.0], [-0.0, 0.0, 8.078039], [-0.0, 0.0, 10.51785], [-0.0, 2.063679, 11.595889]]}}, "second": {"name": "HfNBr", "formula": "HfNBr", "structure_type": "like β-ZrNCl", "edges_against_the_facing_vacuum_eV": {"r2SCAN": {"valence": -6.532, "conduction": -4.19}, "HSE06": {"valence": -6.974, "conduction": -3.95}, "HSE06_with_spin_orbit_shift": {"valence": -6.949, "conduction": -3.977}}, "edges_in_this_cell's_zone": ["0.17 Å⁻¹ from Γ", "K"], "gap_eV": 2.972, "least_direct_gap_eV": 3.448, "vacuum_rise_from_far_to_facing_side_eV": 0.0, "before_relaxing": {"symbols": ["Br", "Hf", "N", "N", "Hf", "Br"], "cell": [[3.62, 0.0, 0.0], [-1.81, 3.135012, 0.0], [0.0, 0.0, 20.620879]], "positions": [[1.81, 1.045004, 7.0], [0.0, 0.0, 9.010439], [-0.0, 2.090008, 9.460439], [0.0, 0.0, 11.160439], [-0.0, 2.090008, 11.610439], [1.81, 1.045004, 13.620879]]}, "relaxed": {"symbols": ["Br", "Hf", "N", "N", "Hf", "Br"], "cell": [[3.603052, 0.0, 0.0], [-1.801526, 3.120334, 0.0], [0.0, 0.0, 20.526347]], "positions": [[1.801526, 1.040111, 7.0], [0.0, -0.0, 8.972012], [0.0, 2.080223, 9.402258], [0.0, -0.0, 11.124088], [0.0, 2.080223, 11.554334], [1.801526, 1.040111, 13.526347]]}}, "alignment": "type II, with electrons in HfNBr and holes in GaS, 2.80 eV apart", "barriers_from_first_into_second_eV": {"electron": -0.5, "hole": 0.175}, "stack": {"principal_strains": [[0.004, 0.004], [-0.004, -0.004]], "spacing_A": 3.551, "rigid_binding_meV_per_A2": 13.39, "rise_of_second_sheet_by_the_dipole_eV": -0.032, "before_relaxing": {"symbols": ["S", "Ga", "Ga", "S", "S", "Ga", "Ga", "S", "S", "Ga", "Ga", "S", "S", "Ga", "Ga", "S", "S", "Ga", "Ga", "S", "S", "Ga", "Ga", "S", "S", "Ga", "Ga", "S", "Br", "Hf", "N", "N", "Hf", "Br", "Br", "Hf", "N", "N", "Hf", "Br", "Br", "Hf", "N", "N", "Hf", "Br", "Br", "Hf", "N", "N", "Hf", "Br", "Br", "Hf", "N", "N", "Hf", "Br", "Br", "Hf", "N", "N", "Hf", "Br", "Br", "Hf", "N", "N", "Hf", "Br"], "cell": [[9.494947, 0.0, 0.0], [-4.747473, 8.222865, 0.0], [0.0, 0.0, 28.497236]], "positions": [[4.069263, 0.78313, 7.0], [6.103895, 1.174695, 8.078039], [6.103895, 1.174695, 10.51785], [4.069263, 0.78313, 11.595889], [3.391053, 4.307215, 7.0], [5.425684, 4.69878, 8.078039], [5.425684, 4.69878, 10.51785], [3.391053, 4.307215, 11.595889], [0.67821, 1.957825, 7.0], [2.712842, 2.34939, 8.078039], [2.712842, 2.34939, 10.51785], [0.67821, 1.957825, 11.595889], [2.712842, 7.8313, 7.0], [0.0, 0.0, 8.078039], [0.0, 0.0, 10.51785], [2.712842, 7.8313, 11.595889], [0.0, 5.48191, 7.0], [2.034632, 5.873475, 8.078039], [2.034632, 5.873475, 10.51785], [0.0, 5.48191, 11.595889], [6.782105, 3.13252, 7.0], [-0.67821, 3.524085, 8.078039], [-0.67821, 3.524085, 10.51785], [6.782105, 3.13252, 11.595889], [-3.391052, 6.656605, 7.0], [-1.356421, 7.04817, 8.078039], [-1.356421, 7.04817, 10.51785], [-3.391052, 6.656605, 11.595889], [0.31, 5.65191, 21.497236], [1.666422, 7.21817, 19.525224], [2.344632, 5.260344, 19.094978], [1.666422, 7.21817, 17.373148], [2.344632, 5.260344, 16.942902], [0.31, 5.65191, 14.970889], [3.022842, 3.30252, 21.497236], [4.379263, 4.86878, 19.525224], [5.057474, 2.910955, 19.094978], [4.379263, 4.86878, 17.373148], [5.057474, 2.910955, 16.942902], [3.022842, 3.30252, 14.970889], [5.735684, 0.95313, 21.497236], [7.092105, 2.51939, 19.525224], [7.770316, 0.561565, 19.094978], [7.092105, 2.51939, 17.373148], [7.770316, 0.561565, 16.942902], [5.735684, 0.95313, 14.970889], [6.413895, 4.477215, 21.497236], [-1.724631, 6.043475, 19.525224], [-1.046421, 4.085649, 19.094978], [-1.724631, 6.043475, 17.373148], [-1.046421, 4.085649, 16.942902], [6.413895, 4.477215, 14.970889], [-0.36821, 2.127825, 21.497236], [0.988211, 3.694085, 19.525224], [1.666421, 1.73626, 19.094978], [0.988211, 3.694085, 17.373148], [1.666421, 1.73626, 16.942902], [-0.36821, 2.127825, 14.970889], [-2.402842, 8.0013, 21.497236], [3.701053, 1.344695, 19.525224], [-0.36821, 7.609734, 19.094978], [3.701053, 1.344695, 17.373148], [-0.36821, 7.609734, 16.942902], [-2.402842, 8.0013, 14.970889], [3.701053, 6.826605, 21.497236], [0.31, 0.17, 19.525224], [5.735685, 6.435039, 19.094978], [0.31, 0.17, 17.373148], [5.735685, 6.435039, 16.942902], [3.701053, 6.826605, 14.970889]]}, "relaxed": {"symbols": ["S", "Ga", "Ga", "S", "S", "Ga", "Ga", "S", "S", "Ga", "Ga", "S", "S", "Ga", "Ga", "S", "S", "Ga", "Ga", "S", "S", "Ga", "Ga", "S", "S", "Ga", "Ga", "S", "Br", "Hf", "N", "N", "Hf", "Br", "Br", "Hf", "N", "N", "Hf", "Br", "Br", "Hf", "N", "N", "Hf", "Br", "Br", "Hf", "N", "N", "Hf", "Br", "Br", "Hf", "N", "N", "Hf", "Br", "Br", "Hf", "N", "N", "Hf", "Br", "Br", "Hf", "N", "N", "Hf", "Br"], "cell": [[9.494947, 0.0, 0.0], [-4.747473, 8.222865, 0.0], [0.0, 0.0, 28.683722]], "positions": [[4.06815, 0.783083, 7.000866], [6.102746, 1.172418, 8.074135], [6.102454, 1.173708, 10.516394], [4.06725, 0.78319, 11.591363], [3.391639, 4.308368, 7.001122], [5.428232, 4.698777, 8.074163], [5.427761, 4.698584, 10.516682], [3.392194, 4.311581, 11.586719], [0.67842, 1.958344, 7.002222], [2.71184, 2.351565, 8.074054], [2.713626, 2.350639, 10.516042], [0.682486, 1.957769, 11.583963], [2.712288, 7.831097, 7.001946], [-0.000131, -0.000181, 8.072314], [-2.7e-05, -0.000817, 10.515132], [2.710598, 7.833563, 11.588102], [-0.000146, 5.481905, 7.0], [2.034639, 5.866764, 8.074113], [2.036351, 5.871845, 10.515], [-0.002142, 5.480503, 11.576644], [6.782598, 3.131458, 7.000989], [-0.684508, 3.527308, 8.07421], [-0.68191, 3.52306, 10.51485], [6.783711, 3.128906, 11.589767], [-3.390335, 6.656208, 7.002383], [-1.350405, 7.052406, 8.07427], [-1.355992, 7.051757, 10.515858], [-3.392023, 6.654932, 11.590044], [0.310398, 5.652011, 21.683082], [1.666663, 7.21837, 19.708069], [2.344638, 5.260119, 19.27267], [1.667036, 7.218938, 17.550165], [2.344295, 5.260455, 17.115051], [0.312553, 5.653342, 15.147065], [3.023162, 3.302208, 21.683722], [4.379342, 4.868885, 19.707925], [5.057402, 2.910944, 19.272186], [4.3792, 4.86816, 17.549532], [5.057319, 2.910814, 17.114206], [3.020942, 3.297913, 15.139467], [5.735541, 0.953314, 21.683192], [7.092018, 2.519308, 19.707947], [7.770478, 0.561833, 19.271799], [7.091325, 2.519982, 17.549862], [7.770229, 0.562132, 17.113689], [5.737792, 0.953417, 15.133043], [6.413528, 4.476807, 21.683091], [-1.725053, 6.04378, 19.70796], [-1.046664, 4.085963, 19.272981], [-1.725208, 6.044006, 17.549074], [-1.046444, 4.085733, 17.115255], [6.413194, 4.480661, 15.134699], [-0.368474, 2.127684, 21.683304], [0.988268, 3.693916, 19.708117], [1.66663, 1.736135, 19.272138], [0.988188, 3.693618, 17.549942], [1.666887, 1.736149, 17.114054], [-0.37209, 2.127928, 15.138749], [-2.402504, 8.00175, 21.683569], [3.701148, 1.344711, 19.707926], [-0.368194, 7.6096, 19.272643], [3.701694, 1.344268, 17.549301], [-0.36796, 7.609422, 17.114491], [-2.402569, 8.002425, 15.133241], [3.701086, 6.826492, 21.683297], [0.309896, 0.169972, 19.707732], [5.73521, 6.435096, 19.272521], [0.31007, 0.169714, 17.549282], [5.735355, 6.43469, 17.113142], [3.703476, 6.824086, 15.134096]]}}, "notes_on_the_results": {"warnings": ["One barrier is too near zero for this method to settle the type of alignment."]}, "run_times": ["r²SCAN+rVV10 relaxation of a free sheet in VASP, on 9×9 k-points, 2 runs (4 to 6 atoms): 364 to 407 s each on 16 vCPUs (AMD EPYC).", "r²SCAN and HSE06 bands of a free sheet in VASP, on 18×18 k-points, 2 runs (4 to 6 atoms): 616 to 1,938 s each on 16 vCPUs (AMD EPYC).", "r²SCAN bands of a free sheet with spin–orbit coupling in VASP, on 36×36 k-points, 2 runs (4 to 6 atoms): 774 to 1,015 s each on 16 vCPUs (AMD EPYC).", "r²SCAN+rVV10 search for the stack's spacing in VASP, on 3×3 k-points (70 atoms): 5,542 s on 16 vCPUs (AMD EPYC).", "r²SCAN+rVV10 relaxation of the stack in VASP, on 3×3 k-points (70 atoms): 2,773 s on 16 vCPUs (AMD EPYC).", "r²SCAN+rVV10 energy and dipole of the stack in VASP, on 3×3 k-points (70 atoms): 2,259 s on 16 vCPUs (AMD EPYC).", "r²SCAN+rVV10 energy and dipole of the stack's lower sheet in VASP, on 3×3 k-points (28 atoms): 665 s on 16 vCPUs (AMD EPYC).", "r²SCAN+rVV10 energy and dipole of the stack's upper sheet in VASP, on 3×3 k-points (42 atoms): 988 s on 16 vCPUs (AMD EPYC)."]}